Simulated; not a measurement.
{"formula": "FeAuBrCl3", "space_group": "P1", "property": "magnetic ground state among collinear orders", "method": {"name": "r²SCAN+U+rVV10 (U = 2.5 eV on Fe)", "program": "dft", "known_error": "On oxides and halides with a U in our tests, it told rightly whether a magnet has a net moment or is an antiferromagnet in 158 of 184, missed measured ordered moments by 0.3 μB on average, and gave an order to 10 of 11 that really have none. Its competing phases and elements may have used any of our builds. Put on one zero, their energies agreed within 0.13 meV per atom in nine of ten, but about one magnetic run in fifty ended in another state."}, "notes": ["The moments are spins alone, and a site's is that within a sphere whose radius is about 0.4 of its atom's shortest bond.", "A label such as Cl1 counts that element's sites, in the structure's order.", "The values with spin–orbit coupling rest on a further run, with no atom moved and the spins started along c. All the others leave it out.", "In our tests on five chlorides and bromides, the gap in r²SCAN with a U was up to 1.5 eV too narrow.", "With spin–orbit coupling a gap in r²SCAN+U+rVV10 is usually too narrow, so it needn't be nearer the real one than the gap without."], "caution": "Some of these results are doubtful; see the notes after them.", "structure": {"cell": {"a": 5.8, "b": 5.695, "c": 6.223, "alpha": 115.42, "beta": 116.27, "gamma": 92.98}, "sites": [["Fe", "1a", 0, 0, 0], ["Au", "1a", 0.2459, 0.5225, 0.4614], ["Br", "1a", 0.4111, 0.3165, 0.1514], ["Cl", "1a", 0.0638, 0.6003, 0.743], ["Cl", "1a", 0.6465, 0.0575, 0.715], ["Cl", "1a", 0.9022, 0.8662, 0.2387]], "relaxed_in": "r²SCAN+U+rVV10 (U = 2.5 eV on Fe)", "starting_structure": "a calculated one from the Open Quantum Materials Database"}, "values": {"magnetic_order": "antiferromagnetic", "kind_of_order_is_decided_in_this_method": true, "net_moment_μB_per_formula_unit": 0.0, "site_moments_μB": {"Fe": [3.83, -3.83], "Au": [0.06, -0.06], "Br": [0.1, -0.1], "Cl1": [0.1, -0.1], "Cl2": [0.15, -0.15], "Cl3": [0.15, -0.15]}, "with_spin_orbit": {"sizes_of_spin_moments_μB": {"Fe": 3.82, "Cl": 0.13}}, "without_it_on_the_same_k_points": {"sizes_of_spin_moments_μB": {"Fe": 3.83, "Cl": 0.13}}, "list_of_orders": [{"order": "the ground state's order (spins opposed in all of the Fe–Fe pairs at 5.70 Å, none at 5.79 Å, half at 6.25 Å and none at 6.34 Å)", "energy_meV_per_magnetic_atom": -9.7}, {"order": "spins opposed in none of the Fe–Fe pairs at 5.70 Å, none at 5.79 Å, all at 6.25 Å and all at 6.34 Å", "energy_meV_per_magnetic_atom": -7.3}, {"order": "spins opposed in none of the Fe–Fe pairs at 5.70 Å, all at 5.79 Å, half at 6.25 Å and all at 6.34 Å", "energy_meV_per_magnetic_atom": -6.9}, {"order": "spins opposed in none of the Fe–Fe pairs at 5.70 Å, all at 5.79 Å, half at 6.25 Å and none at 6.34 Å", "energy_meV_per_magnetic_atom": -6.3}, {"order": "parallel spins", "energy_meV_per_magnetic_atom": 0}]}, "ground_state": {"method": "r²SCAN+U+rVV10", "program": "dft", "energy_above_hull_meV_per_atom": 120}, "notes_on_the_results": {"notes": ["By their coarse meshes of k-points, the list's energies can be several meV off.", "The crystal's relaxation moved far from the starting structure.", "Started from a learned potential's guess instead, DFT relaxes the crystal into another form, with space group P1 and 27.57 Å³ per atom, which is 6 meV per atom lower, and which the energy above the hull doesn't count. That form is antiferromagnetic, with moments of up to 3.83 μB within atomic spheres.", "Spins are opposed in all of the Fe–Fe pairs at 5.69 Å and in none at 5.80 Å. The spins form alternating (010) layers, 4.9 Å apart.", "This is the lowest state found from 13 collinear starts. The list's distances and energies, per Fe, are from rougher runs with fewer k-points, on the structure relaxed from parallel spins. With the two compared states relaxed and with the full k-points, this state lies 10.5 meV per Fe below parallel spins. The list leaves out further states, from −6.2 up."]}}